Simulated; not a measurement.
{"formula": "Mn2NbSi", "space_group": "Fm-3m", "property": "orbital make-up of the electronic states", "method": {"name": "r²SCAN, with Löwdin's projections of the states", "program": "our DFT code", "known_error": "In our tests on 61 crystals, our DFT code and VASP agreed within 0.05 eV on a centre and 1 point on a share nine times in ten, but another choice of orbitals often changes a share by 10 to 60% of itself, and typically moves a centre by 0.1 eV, or by 0.3 for an early metal's d and 0.7 for a metal's p."}, "notes": ["Our DFT code projects the states on free atoms' orbitals, made orthogonal by Löwdin's method, and our own script averages over energy, so counts and shares are approximate.", "A shell's centre is the mean energy of the middle 80% of its filled states, over all its element's atoms, and its marks are the means around their 10% and 90% points. Its count includes its share of the bonds, so a formally empty shell has one too.", "Energies are from the Fermi level, and states are counted down to −12 eV, or −17 for Nb 4d and Si 3p. A shell may have gaps between its marks, so its centre is a mean and needn't be a level. Weight in a distant band can pull a mark far out, and the centre too.", "Densities of states are of both spins, and are converged to about 5%, except beside narrow peaks and in dips. Those at the Fermi level are averaged over about 0.1 eV, so beside a steep edge they take in its tail.", "The rest of the states lies in shells that aren't named, such as most elements' outer s, or in no orbital, as between the atoms. Most metals' empty p shells aren't projected on, so their neighbours' counts and shares take in part of that weight.", "The remaining notes are on the crystal's structure and ground state.", "r²SCAN can give a metal moments that are too large, or that the real one lacks, and can choose the wrong order.", "r²SCAN's large moments on Mn made several metals' volumes over 5% too large in our tests."], "caution": "The crystal's structure or ground state is in some doubt; see the notes after the results.", "values": {"filled_shells": {"Mn 3d": {"electrons_per_atom": 5.8, "centre_eV": -2.73, "lower_mark_eV": -4.6, "upper_mark_eV": -0.8}, "Nb 4d": {"electrons_per_atom": 4.5, "centre_eV": -2.89, "lower_mark_eV": -5.9, "upper_mark_eV": -1.0}, "Si 3p": {"electrons_per_atom": 3.2, "centre_eV": -4.22, "lower_mark_eV": -6.1, "upper_mark_eV": -1.3}}, "states_at_the_fermi_level_per_eV_per_atom": 0.34, "mean_states_per_eV_per_atom_in_ranges_from_the_fermi_level": {"−1.5 to 0 eV": 0.63, "−0.3 to 0 eV": 0.46, "0 to 0.3 eV": 0.34, "0 to 1.5 eV": 0.71}, "shares_at_the_fermi_level_percent": {"Mn 3d": 56, "Nb 4d": 25, "Si 3p": 7, "the rest": 12}, "states_at_the_fermi_level_per_eV_per_atom_of_its_element": {"Mn 3d": 0.37, "Nb 4d": 0.33, "Si 3p": 0.1}}, "structure": {"cell": {"a": 6.078}, "sites": [["Mn", "8c", 0.25, 0.25, 0.25], ["Nb", "4a", 0, 0, 0], ["Si", "4b", 0.5, 0.5, 0.5]], "relaxed_in": "r²SCAN", "starting_structure": "a calculated one from the Open Quantum Materials Database"}, "ground_state": {"method": "r²SCAN", "program": "our DFT code", "energy_above_hull_meV_per_atom": 232, "magnetic_order": "ferrimagnetic", "kind_of_order_is_decided_in_this_method": false}, "notes_on_the_results": {"notes": ["Within 1.5 eV of the Fermi level the density of states, per eV and atom and averaged over about 0.1 eV, is highest (1.02) at the upper end of that range. Within 1.5 eV of the Fermi level it is lowest (0.31) at +0.10 eV.", "The remaining notes are on the crystal's structure and ground state.", "The search of magnetic orders also led to another form, with space group Fm-3m and 12.41 Å³ per atom, which is 10 meV per atom lower, and which the energy above the hull doesn't count."]}, "run_times": {"this_property": ["Our DFT code, r²SCAN single point with density of states (4 atoms, 10×10×10 k-mesh, 19×19×19 k-mesh for the density of states, spin-polarised): 26 s on 4 vCPUs (Intel Xeon)."]}}